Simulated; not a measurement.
{"formula": "ScNbIr2Sb2", "space_group": "Pmn2_1", "property": "surface energy and band edges", "of": {"face": "(0 0 1)", "terminations": ["Ir, with NbSb at 1.41 Å beneath it as cut", "Ir, with ScSb at 1.42 Å beneath it as cut"]}, "method": {"name": "r²SCAN on a slab", "program": "dft"}, "notes": ["The cut parts a slightly buckled plane of atoms, and a face that ends in the whole plane can have very different values.", "The slab's two sides differ, so its energy and stress are their means, and any pair of numbers is in the order of the terminations.", "The slab is bare and stoichiometric. A learned potential (PET-OMat) chose its cut.", "The values leave out spin–orbit coupling."], "caution": "Some of these results are doubtful; see the notes after them.", "structure": {"cell": {"a": 4.424, "b": 8.835, "c": 6.245}, "sites": [["Sc", "2a", 0, 0.1246, 0], ["Nb", "2a", 0, 0.6238, 0.0133], ["Ir", "2a", 0, 0.3851, 0.2717], ["Ir", "2a", 0, 0.8622, 0.2421], ["Sb", "2a", 0, 0.1197, 0.4971], ["Sb", "2a", 0, 0.6308, 0.5179]], "relaxed_in": "r²SCAN", "starting_structure": "a calculated one from the Open Quantum Materials Database", "slab": {"atoms": 36, "thickness_A": 18.7, "surface_cell": {"a": 4.42, "b": 8.84, "gamma": 90.0}}}, "values": {"mean_surface_energy_J_per_m2": null, "ionisation_energy_eV": null, "electron_affinity_eV": null}, "ground_state": {"method": "r²SCAN", "program": "dft", "energy_above_hull_meV_per_atom": 0, "magnetic_order": "none"}, "notes_on_the_results": {"notes": ["As cut, the slab has an electric field inside, from a polar cut or from charge that passes between its sides, and it wasn't relaxed. Another termination of this face needn't have one. Such a field tilts a slab's levels, and makes its energy depend on its thickness. So its figures are unreliable, and none is given as a value.", "The cut breaks 10.2 Ir–Sb (2.67 to 2.78 Å), 7.7 Sc–Ir (2.74 to 2.86 Å), 5.1 Nb–Sb (3.09 to 3.15 Å), 5.1 Sc–Sb (3.11 to 3.14 Å) and 2.6 Nb–Ir (2.66 Å) bonds per nm², for the two new faces together.", "The remaining notes are on the crystal's structure and ground state.", "Without spin–orbit coupling, a narrow gap in r²SCAN of a compound of Sb, Te, Hg or Tl can be too wide as well as too narrow."], "on_the_method": {"known_error": "None applies, since it gives no value."}}, "run_times": {"this_property": ["The learned potential PET-OMat, first guess at the structure, which DFT may not use (12 atoms): 7 s on 4 vCPUs (AMD EPYC).", "The learned potential PET-OMat, screening and relaxations of candidate slabs, 3 runs (at most 128 atoms): from 32 s (1 face) to 4.1 min (13 faces) on 16 vCPUs, summing to 5.3 min.", "r²SCAN relaxation in a fixed cell, 7 runs (cell with vacuum): from 21 s (24 atoms, 20 k-points, 5 steps) to 5.4 min (72 atoms, 25 k-points, 6 steps) on 16 vCPUs (AMD EPYC), summing to 11 min.", "r²SCAN single point, 6 runs: from 20 s (12 atoms, 140 k-points) to 37 s (24 atoms, 35 k-points, cell with vacuum) on 4 vCPUs (AMD EPYC), summing to 2.5 min.", "r²SCAN single point, 13 runs: from 18 s (24 atoms, 96 k-points) to 3.3 min (72 atoms, 49 k-points, cell with vacuum) on 16 vCPUs (AMD EPYC), summing to 15 min.", "r²SCAN single point with band energies, 2 runs (cell with vacuum): 65 s (36 atoms, 35 k-points, bands at 26 k-points) and 2.2 min (60 atoms, 20 k-points, bands at 16 k-points) on 16 vCPUs (AMD EPYC).", "r²SCAN single point with band energies, 2 runs (12 atoms, bands at 1 k-point): 14 s (90 k-points) and 18 s (108 k-points) on 4 vCPUs (AMD EPYC).", "HSE06 single point with band energies (12 atoms, 90 k-points, bands at 3 k-points): 44 s on 16 vCPUs (AMD EPYC).", "HSE06 single point, 3 runs (cell with vacuum): from 62 s (24 atoms, 12 k-points) to 4.8 min (48 atoms, 9 k-points) on 16 vCPUs (AMD EPYC), summing to 7.6 min.", "Together these used 12 vCPU-hours.", "These runs were for 4 cuts of its faces together."]}}